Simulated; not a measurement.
{"formula": "Ba5Bi4", "space_group": "Cmce", "property": "orbital make-up of the electronic states", "method": {"name": "r²SCAN+rVV10, with Löwdin's projections of the states", "program": "our DFT code", "known_error": "In our tests on 61 crystals, our DFT code and VASP agreed within 0.05 eV on a centre and 1 point on a share nine times in ten, but another choice of orbitals often changes a share by 10 to 60% of itself, and typically moves a centre by 0.1 eV, or by 0.3 for an early metal's d and 0.7 for a metal's p."}, "notes": ["Our DFT code projects the states on free atoms' orbitals, made orthogonal by Löwdin's method, and our own script averages over energy, so counts and shares are approximate.", "A shell's centre is the mean energy of the middle 80% of its filled states, over all its element's atoms, and its marks are the means around their 10% and 90% points. Its count includes its share of the bonds, so a formally empty shell has one too.", "Energies are from the valence-band top, and states are counted down to −17 eV. A shell may have gaps between its marks, so its centre is a mean and needn't be a level. Weight in a distant band can pull a mark far out, and the centre too.", "The shares of the highest filled and the lowest empty state are means over any states that are degenerate with them. Those within 0.3 eV can differ, since a flatter band nearby can outweigh that state.", "The rest of the states lies in shells that aren't named, such as most elements' outer s, or in no orbital, as between the atoms. Most metals' empty p shells aren't projected on, so their neighbours' counts and shares take in part of that weight.", "The empty d shell of Ba is projected on for the shares, and not for the counts.", "The d shell of Ba is wide enough to take in part of the neighbours' states, so its weight in the filled states can be too high.", "These states are calculated without spin–orbit coupling, which would split Ba 5p and Bi 6p, and could mix or swap the make-up of the band edges.", "The remaining notes are on the crystal's structure and ground state.", "The ground state's two gaps alone don't show whether spin–orbit coupling has inverted the bands.", "Without spin–orbit coupling, the gap in r²SCAN+rVV10 of a compound of Pb, Bi or Po can be far wider than the real one, as it is in PbTe and Bi₂Te₃.", "With spin–orbit coupling a gap in r²SCAN+rVV10 is usually too narrow, unless the bands are inverted, so it needn't be nearer the real one than the gap without."], "structure": {"cell": {"a": 18.035, "b": 9.2, "c": 9.244}, "sites": [["Ba", "4a", 0, 0, 0], ["Ba", "16g", 0.146, 0.1689, 0.335], ["Bi", "8d", 0.199, 0, 0], ["Bi", "8f", 0, 0.1175, 0.6176]], "relaxed_in": "r²SCAN+rVV10", "starting_structure": "a guess, made by putting other elements into another crystal's structure, and relaxing or resizing it with learned potentials"}, "values": {"filled_shells": {"Ba 5p": {"electrons_per_atom": 6.0, "centre_eV": -13.91, "lower_mark_eV": -14.2, "upper_mark_eV": -13.7}, "Bi 6s": {"electrons_per_atom": 1.8, "centre_eV": -10.0, "lower_mark_eV": -11.5, "upper_mark_eV": -9.5}, "Bi 6p": {"electrons_per_atom": 4.7, "centre_eV": -1.45, "lower_mark_eV": -3.0, "upper_mark_eV": -0.6}}, "shares_within_0.3_eV_of_the_valence_band_top_percent": {"Bi 6p": 75, "Ba 5d": 20, "the rest": 5}, "shares_within_0.3_eV_of_the_conduction_band_bottom_percent": {"Ba 5d": 44, "Bi 6p": 43, "Bi 6s": 5, "the rest": 8}, "shares_of_the_highest_filled_state_percent": {"Bi 6p": 84, "Ba 5d": 9, "the rest": 7}, "shares_of_the_lowest_empty_state_percent": {"Bi 6p": 42, "Ba 5d": 39, "Bi 6s": 7, "the rest": 13}}, "ground_state": {"method": "r²SCAN+rVV10", "program": "our DFT code", "energy_above_hull_meV_per_atom": 0, "magnetic_order": "none"}, "notes_on_the_results": {"notes": ["The highest energy at which Ba 5p holds most of the states is −13.67 eV, and the next band begins 2.35 eV above that."]}, "run_times": {"this_property": ["Our DFT code, r²SCAN+rVV10 single point with density of states, 2 runs (18 atoms, 4×4×4 k-mesh, 294-point k-mesh for the density of states): 73 s to 1.8 min each on 16 vCPUs.", "Of these, the runs added for the analysis of the shells (methods run: r²SCAN+rVV10) used 19 vCPU-minutes.", "Of these, the runs added for the analysis of the band edges (methods run: r²SCAN+rVV10) used 29 vCPU-minutes.", "A calculation may also rest on runs that weren't added for it."]}}